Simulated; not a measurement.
{"formula": "NaCuSbTe3", "space_group": "P2_1/m", "property": "Mössbauer parameters", "of": {"nucleus": "121Sb"}, "method": {"name": "r²SCAN+rVV10", "program": "dft", "known_error": "In our tests its isomer shifts missed 16 measured ones by 0.5 mm/s on average, and its quadrupole couplings missed 83 measured ones of various elements, three of them Sb's, by 10% in the median."}, "notes": ["The parameters are for atoms at rest. Velocities are for the γ ray of 37.13 keV. The coupling is eQVzz, for the ground level's tabulated quadrupole moment Q of −543 mb (Stone, IAEA, INDC(NDS)-0833, 2021).", "The isomer shift is against InSb, from the density at the nucleus by a straight line that is fitted to the measured shifts of 16 sites. In our tests that line put InSb itself at +0.47 mm/s, and not at zero. How well it ranks similar crystals hasn't been tested.", "Spin–orbit coupling is left out, which can move the gradients at and beside Sb and Te. In our tests it moved some heavy elements' by next to nothing, and Bi's in Bi₂Se₃ by over half."], "values": {"sites": {"Sb": {"isomer_shift_mm_per_s": -5.12, "quadrupole_coupling_mm_per_s": -1.6, "Vzz_1e21_V_per_m2": 3.64, "asymmetry": 0.25, "Vzz_axis": "at 50° to its shortest bond (to Te)"}}}, "structure": {"cell": {"a": 9.206, "b": 4.14, "c": 9.36, "beta": 104.37}, "sites": [["Na", "2e", 0.2337, 0.25, 0.18], ["Cu", "2e", 0.5669, 0.25, 0.0658], ["Sb", "2e", 0.1414, 0.25, 0.6631], ["Te", "2e", 0.4797, 0.25, 0.7806], ["Te", "2e", 0.8059, 0.25, 0.555], ["Te", "2e", 0.868, 0.25, 0.1089]], "relaxed_in": "r²SCAN+rVV10", "starting_structure": "a calculated one from the Alexandria database"}, "ground_state": {"method": "r²SCAN+rVV10", "program": "dft", "energy_above_hull_meV_per_atom": 46, "magnetic_order": "none"}, "notes_on_the_results": {"notes": ["By Löwdin's projections, Sb's valence shell holds 1.87 s and 2.72 p electrons, of which the p orbital along the axis of Vzz holds 0.88 electrons, and the two across it 0.92 each on average. These counts move charge from anions to cations, so they compare only between sites with like neighbours, and to about 0.03 electron. In our tests an imbalance of under 0.2 electron followed the gradient poorly. In a few test crystals an s electron was worth about −19 mm/s of shift, and a p electron +1."]}, "run_times": {"this_property": ["r²SCAN+rVV10 single point with electric field gradients, 2 runs (12 atoms): 36 s (300 k-points) and 37 s (528 k-points) on 16 vCPUs (Intel Xeon).", "r²SCAN+rVV10 single point (12 atoms, 300 k-points): 46 s on 16 vCPUs (Intel Xeon).", "Together these used 32 vCPU-minutes."]}}